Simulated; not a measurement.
{"formula": "Ti2V2In", "space_group": "I4/mmm", "property": "relaxed structure and formation energy", "method": {"name": "r²SCAN", "program": "dft", "known_error": "On magnetic metals in our tests, it missed measured formation enthalpies by 0.08 eV per atom and volumes by 2% on average. Its competing phases and elements may have used any of our builds. Put on one zero, their energies agreed within 0.13 meV per atom in nine of ten, but about one magnetic run in fifty ended in another state."}, "notes": ["A learned potential took the relaxation's first steps, and DFT finished it. No distortion of lower symmetry was looked for, except any that an order of spins or orbitals brings, so the crystal may be unstable against one.", "The hull is built from a list of measured and predicted phases of these elements, in the same method. Most of those were relaxed by a learned potential and then loosely by DFT, which in a few left the potential's cell as it was.", "In our tests the cohesive energies of 22 transition metals missed by 0.4 eV per atom on average, and a compound carries its elements' errors in proportion.", "The states at the Fermi level are averaged over about 0.1 eV.", "The formation energy is relative to ω-Ti (lower in r²SCAN than its usual form), bcc V and tetragonal In.", "Our list of phases has no other structure of this formula, so none was compared.", "r²SCAN can give a metal moments that are too large, or that the real one lacks, and can choose the wrong order.", "r²SCAN's large moments on V made several metals' volumes over 5% too large in our tests."], "structure": {"cell": {"a": 3.242, "c": 15.95}, "sites": [["Ti", "4e", 0, 0, 0.3841], ["V", "4e", 0, 0, 0.208], ["In", "2a", 0, 0, 0]], "relaxed_in": "r²SCAN", "before_relaxation": {"source": "a guess, made by putting other elements into another crystal's structure, and relaxing or resizing it with learned potentials", "space_group": "I4/mmm", "cell": {"a": 3.156, "c": 16.293}, "sites": [["Ti", "4e", 0, 0, 0.3827], ["V", "4e", 0, 0, 0.2093], ["In", "2a", 0, 0, 0]]}}, "values": {"formation_energy_eV_per_atom": -0.136, "energy_above_hull_meV_per_atom": 17, "cohesive_energy_eV_per_atom": 4.36, "band_gap_eV": 0.0, "states_at_fermi_level_per_eV_per_atom": 0.87, "unenhanced_sommerfeld_coefficient_mJ_per_K2_per_mol_of_atoms": 2.06, "density_g_per_cm3": 6.19, "volume_Å3_per_atom": 16.76, "magnetic_order": "antiferromagnetic", "kind_of_order_is_decided_in_this_method": true, "net_moment_μB_per_formula_unit": 0.0, "dimensions_of_bonding": 3, "is_polar": false, "nearest_neighbours_Å": {"V–V": 2.66, "Ti–V": 2.72, "Ti–In": 2.95}, "neighbours": {"Ti": "5 V (4 at 2.72 and 1 at 2.81 Å), 4 In at 2.95 Å and 4 Ti at 3.24 Å", "V": "8 V (4 at 2.66 and 4 at 3.24 Å), 5 Ti (4 at 2.72 and 1 at 2.81 Å) and 1 In at 3.32 Å", "In": "8 Ti at 2.95 Å, 4 In at 3.24 Å and 2 V at 3.32 Å"}, "lowest_mixture_of_other_formulas": [{"formula": "Ti2VIn", "space_group": "P4/mmm", "share_of_atoms": 0.8, "formation_energy_eV_per_atom": -0.191, "structure_is_from": "OQMD"}, {"formula": "V", "share_of_atoms": 0.2}], "energy_above_that_mixture_meV_per_atom": 17}, "notes_on_the_results": {"notes": ["The relaxed crystal is itself among the listed phases, one built by analogy with a form of Ti₂Ta₂In."]}, "run_times": {"relaxation_and_ground_state": ["The learned potential PET-OMat, first guess at the structure, which DFT may not use (5 atoms): 12 s on 4 vCPUs (AMD EPYC).", "r²SCAN single point, 25 runs: from 7 s (5 atoms, 100 k-points, spin-polarised) to 26 s (10 atoms, 512 k-points, spin-polarised) on 4 vCPUs (AMD EPYC), summing to 5.3 min.", "r²SCAN single point, 7 runs (10 atoms, 400 k-points, spin-polarised, light settings): 8 to 13 s each on 16 vCPUs (AMD EPYC), summing to 73 s.", "r²SCAN relaxation, 2 runs (5 atoms): 13 s (512 k-points, 7 steps) and 14 s (576 k-points, 6 steps) on 4 vCPUs (AMD EPYC).", "r²SCAN relaxation (10 atoms, 288 k-points, spin-polarised, 7 steps): 16 s on 16 vCPUs (AMD EPYC).", "r²SCAN single point with band energies (10 atoms, 512 k-points, bands at 141 k-points, spin-polarised): 17 s on 16 vCPUs (AMD EPYC).", "Together these used 52 vCPU-minutes."]}}